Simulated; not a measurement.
{"formula": "K6CdTe4", "space_group": "P6_3mc", "property": "Bader charges", "method": {"name": "r²SCAN+rVV10, with Bader's analysis of the density", "program": "our DFT code", "known_error": "In our tests on over 100 crystals, our DFT code's and VASP's mean charges of an element differed by 0.01 e in the median, and by about 0.3 e at most, in perchlorates, where our DFT code's match a calculation with all the electrons."}, "notes": ["A Bader charge is not an oxidation state: in a salt it's usually smaller, and in an alloy it also counts how the atoms share the space.", "Our own script averages the atoms' charges, and gives any maximum of the density on a bond between two like atoms of a non-metal or metalloid to those atoms.", "The values leave out spin–orbit coupling.", "The remaining notes are on the crystal's structure and ground state.", "The gap in r²SCAN+rVV10 is typically 20 to 30% too narrow, by our tests.", "With spin–orbit coupling a gap in r²SCAN+rVV10 is usually too narrow, so it needn't be nearer the real one than the gap without."], "caution": "The crystal's structure or ground state is in some doubt; see the notes after the results.", "structure": {"cell": {"a": 11.068, "c": 8.156}, "sites": [["K", "6c", 0.1499, 0.8501, 0], ["K", "6c", 0.4788, 0.5212, 0.3098], ["Cd", "2b", "1/3", "2/3", 0.6856], ["Te", "2b", "1/3", "2/3", 0.0381], ["Te", "6c", 0.1906, 0.8094, 0.5815]], "relaxed_in": "r²SCAN+rVV10", "starting_structure": "a calculated one from the Materials Project"}, "values": {"mean_charges_e": {"K": 0.78, "Cd": 0.52, "Te": -1.3}, "mean_basin_volumes_Å3": {"K": 24.0, "Cd": 23.4, "Te": 60.9}}, "ground_state": {"method": "r²SCAN+rVV10", "program": "our DFT code", "energy_above_hull_meV_per_atom": 0, "magnetic_order": "none"}, "notes_on_the_results": {"notes": ["The basins leave out 5% of the cell, where the density is under 0.001 electrons per bohr³.", "The remaining notes are on the crystal's structure and ground state.", "The ground state's band edges weren't searched for again with spin–orbit coupling, so its gap with that may be too wide."]}, "run_times": {"this_property": ["Our DFT code, r²SCAN+rVV10 single point with Bader charges (22 atoms, 80 k-points): 40 s on 16 vCPUs (AMD EPYC)."]}}